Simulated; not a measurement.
{"formula": "CaAg3F6", "space_group": "Cmmm", "property": "relaxed structure and formation energy", "method": {"name": "r²SCAN", "program": "dft", "known_error": "On oxides and halides in our tests, it missed measured formation enthalpies by 0.07 eV per atom and volumes by 1% on average. Its competing phases and elements may have used any of our builds. Put on one zero, their energies agreed within 0.13 meV per atom in nine of ten, but about one magnetic run in fifty ended in another state."}, "notes": ["A learned potential took the relaxation's first steps, and DFT finished it. No distortion of lower symmetry was looked for, except any that an order of spins or orbitals brings, so the crystal may be unstable against one.", "The hull is built from a list of measured and predicted phases of these elements, in the same method. Most of those were relaxed by a learned potential and then loosely by DFT, which in a few left the potential's cell as it was.", "In our tests the cohesive energies of 22 transition metals missed by 0.4 eV per atom on average, and a compound carries its elements' errors in proportion.", "A label such as Ag1 counts that element's sites, in the structure's order.", "The formation energy is relative to fcc Ag, fcc Ca and F₂ molecules.", "Our list of phases has no other structure of this formula, so none was compared.", "Its gap is called direct or indirect in the zone of the magnetic cell, which is twice as large as the crystal's primitive cell and folds its bands.", "r²SCAN can choose the wrong magnetic order, or give one to a crystal that really has none."], "caution": "Some of these results are doubtful; see the notes after them.", "values": {"formation_energy_eV_per_atom": -2.08, "energy_above_hull_meV_per_atom": 62, "cohesive_energy_eV_per_atom": 3.68, "band_gap_eV": 0.46, "gap_is_direct": true, "least_direct_gap_eV": 0.46, "density_g_per_cm3": 5.03, "volume_Å3_per_atom": 15.76, "magnetic_order": "antiferromagnetic", "kind_of_order_is_decided_in_this_method": false, "net_moment_μB_per_formula_unit": 0.0, "dimensions_of_bonding": 3, "is_polar": false, "nearest_neighbours_Å": {"Ag–F": 2.09, "Ca–F": 2.31}, "neighbours": {"Ag1": "4 F at 2.09 Å [AgF₄ square, angles 82 to 98°]", "Ag2": "6 F (2 at 2.38 and 4 at 2.43 Å)", "Ca": "8 F (4 at 2.31 and 4 at 2.47 Å) [CaF₈ cube]", "F1": "2 Ca at 2.31 Å and 2 Ag at 2.38 Å", "F2": "3 Ag (1 at 2.09 and 2 at 2.43 Å) and 1 Ca at 2.47 Å"}, "shortest_distances_of_other_pairs_Å": {"Ag–Ag": 3.64, "Ag–Ca": 3.64, "Ca–Ca": 3.74}, "lowest_mixture_of_other_formulas": [{"formula": "CaAgF4", "space_group": "I4/mcm", "share_of_atoms": 0.6, "formation_energy_eV_per_atom": -2.798, "structure_is_by_analogy": true}, {"formula": "AgF", "space_group": "P6_3/mmc", "share_of_atoms": 0.4, "formation_energy_eV_per_atom": -1.159, "structure_is_from": "our own calculations"}], "energy_above_that_mixture_meV_per_atom": 62}, "structure": {"cell": {"a": 7.28, "b": 11.587, "c": 3.736}, "sites": [["Ag", "2a", 0, 0, 0], ["Ag", "4f", 0.25, 0.25, 0.5], ["Ca", "2b", 0.5, 0, 0], ["F", "4j", 0, 0.3825, 0.5], ["F", "8p", 0.2173, 0.1177, 0]], "relaxed_in": "r²SCAN", "before_relaxation": {"source": "a calculated one from the Alexandria database", "space_group": "Cmmm", "cell": {"a": 7.542, "b": 11.69, "c": 3.766}, "sites": [["Ag", "2a", 0, 0, 0], ["Ag", "4f", 0.25, 0.25, 0.5], ["Ca", "2b", 0.5, 0, 0], ["F", "4j", 0, 0.3816, 0.5], ["F", "8p", 0.2178, 0.1187, 0]]}}, "notes_on_the_results": {"notes": ["In a separate calculation of its elastic constants at 0 K, a strain lowered the structure's energy, so it came out mechanically unstable. These values are for it undistorted.", "Through its 4 F, Ag1 shares edges with 2 Ca, and corners with 8 Ag (Ag–F–Ag 119°). Through its 6 F, Ag2 shares edges with 2 Ag and 4 Ca, and corners with 6 Ag (Ag–F–Ag 100 to 119°). Through its 8 F, Ca shares edges with 10 Ag and 2 Ca.", "The AgF in the mixture lies 20 meV per atom below a measured form, which is in space group Fm-3m (COD 9008598).", "The relaxed crystal is itself among the listed phases, one from Alexandria.", "The magnetic order is undecided, since the lowest states are too close to rank with confidence.", "The gap depends on the order: in r²SCAN and on the same k-points, another state, with a net moment of 1.0 μB per formula unit, has a gap that is 0.25 eV narrower.", "Without a U, the gap in r²SCAN of a compound with moments on an open d shell can be several times too narrow."]}, "run_times": {"relaxation_and_ground_state": ["The learned potential PET-MAD, first guess at the structure, which DFT may not use (10 atoms): 16 s on 4 vCPUs (AMD EPYC).", "r²SCAN single point, 3 runs (spin-polarised): from 8 s (10 atoms, 54 k-points) to 71 s (20 atoms, 128 k-points) on 4 vCPUs, summing to 94 s.", "r²SCAN single point (10 atoms, 256 k-points, spin-polarised): 3 s on one H100 GPU.", "r²SCAN relaxation (10 atoms, 120 k-points, spin-polarised, 6 steps): 32 s on 4 vCPUs (Intel Xeon Platinum 8488C).", "r²SCAN single point, 7 runs (light settings): from 7 s (10 atoms, 120 k-points) to 19 s (20 atoms, 4×4×4 k-mesh, spin-polarised) on 4 vCPUs (AMD EPYC), summing to 89 s.", "r²SCAN single point, 4 runs (spin-polarised, light settings): from 11 s (20 atoms, 64 k-points) to 24 s (40 atoms, 32 k-points) on 16 vCPUs (AMD EPYC), summing to 68 s.", "r²SCAN single point with band energies, 2 runs (20 atoms, 128 k-points, spin-polarised): 2.2 min (bands at 76 k-points) and 4.8 min (bands at 34 k-points) on 4 vCPUs.", "Together these used 61 vCPU-minutes and 3 s of an H100."]}}